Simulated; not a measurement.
{"formula": "Ca2MnB10", "space_group": "Pbam", "property": "plasma frequency and Fermi velocity", "method": {"name": "r²SCAN", "program": "The DFT code and BoltzTraP2 26.3.1", "known_error": "In our tests on 28 metals, its plasma frequencies missed the measured ones by 13% in the median and were mostly too high, most of all in the magnets Fe and FeSn, at 1.7 and 2.6 times the measured."}, "notes": ["BoltzTraP2 interpolated the bands from 1496 irreducible k-points. The sums over the Fermi surface are at 300 K, without spin–orbit coupling. The plasma frequency is Drude's, unscreened. All electrons are taken to have one mean free path λ, which isn't calculated. Correlations that make electrons heavier are left out.", "These are the figures of the magnetic order that is given, and can change much with that order.", "The remaining notes are on the crystal's structure and ground state.", "r²SCAN can give a metal moments that are too large, or that the real one lacks, and can choose the wrong order."], "caution": "Some of these results are doubtful; see the notes after them.", "structure": {"cell": {"a": 5.675, "b": 11.322, "c": 4.181}, "sites": [["Ca", "4g", 0.1865, 0.3596, 0], ["Mn", "2b", 0, 0, 0.5], ["B", "4h", 0.0399, 0.189, 0.5], ["B", "4h", 0.1227, 0.5432, 0.5], ["B", "4h", 0.154, 0.6981, 0.5], ["B", "8i", 0.2084, 0.1161, 0.2009]], "relaxed_in": "r²SCAN", "starting_structure": "a calculated one from the Alexandria database"}, "values": {"plasma_frequency_eV": 1.14, "rms_fermi_velocity_1e5_m_per_s": 3.19, "resistivity_times_mean_free_path_1e-16_ohm_m2": 132, "lowest_plasma_frequency_eV": 0.87, "highest_plasma_frequency_eV": 1.48, "resistivity_times_mean_free_path_along_best_axis_1e-16_ohm_m2": 85.0, "resistivity_times_mean_free_path_along_worst_axis_1e-16_ohm_m2": 212}, "ground_state": {"method": "r²SCAN", "program": "dft", "energy_above_hull_meV_per_atom": 58, "magnetic_order": "antiferromagnetic"}, "notes_on_the_results": {"notes": ["The plasma frequency is 1.48 eV along c, 1.00 along a and 0.87 along b, with a root mean square of 1.14. On their own k-mesh, these sums have 0.051 states per eV and atom at the Fermi level.", "The resistivity times λ is 85.0 × 10⁻¹⁶ Ω m² along c, 161 along a and 212 along b, with a harmonic mean of 132.", "In this method it has few carriers, whose number rests on a slight overlap of the bands, so these figures are only rough."]}, "run_times": {"this_property": ["r²SCAN single point with band energies, 9 runs (26 atoms, 324 k-points, spin-polarised): from 27 s (bands at 204 k-points) to 1.7 min (bands at 320 k-points) on 16 vCPUs, summing to 10 min.", "BoltzTraP2, band interpolation and Boltzmann transport, 4 runs (26 atoms): from 3 s (8 bands, 86 irreducible k-points) to 12 s (10 bands, 1,496 irreducible k-points) on 4 vCPUs, summing to 24 s.", "Together these used 2.7 vCPU-hours."]}}